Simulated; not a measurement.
{"reaction": "BMe2(tBu) → BHMe2 + Me2C=CH2", "what": "β-Hydride elimination from tBu in (tert-butyl)dimethylborane, in the gas", "ligands": {"Me": "methyl", "tBu": "tert-butyl"}, "about": "Each species is calculated as one uncharged molecule in vacuum, in its lowest form found, whatever its form in a real solid, liquid or vapour. Molecules are chosen to fill series, and some have never been made.", "series": ["β-Hydride elimination from tBu in MMe2(tBu), in the gas", "β-Hydride elimination from X in BMe2X, in the gas", "β-Hydride elimination from tBu in B(tBu)Z2, in the gas"], "method": {"program": "The DFT code, in Gaussian basis sets, with all electrons and scalar relativity (X2C).", "structures": "Shapes, conformers and spins were searched with the learned potential OrbMol-v2. The lowest few of each spin were then relaxed in PBE0-D3(BJ), which also gave the harmonic vibrations. That used x2c-TZVPPall on C and H, and the energies' basis on other atoms.", "energies": "Single points on those structures, each with a search for lower electronic states, in x2c-TZVPPall (quadruple zeta from K on) with added diffuse functions, and with no counterpoise correction. Open shells are unrestricted, and so is a singlet where that lowers it. Each species has the spin that is lowest in ωB97M-V, which is the main method. ωB97M(2) is a double hybrid.", "CCSD(T)": "On restricted Hartree–Fock orbitals, in x2c-TZVPPall, plus MP2's change on going to x2c-QZVPPall with added diffuse functions. Hf to Hg instead have cc-pwCVTZ-PP and cc-pwCVQZ-PP, with core potentials. The valence is correlated, with any shells just under it, and the rest is frozen. It isn't extrapolated to a complete basis.", "thermal_terms": "An ideal gas at 1 bar, of rigid rotors with PBE0-D3(BJ)'s unscaled harmonic vibrations. The entropy of modes under about 100 cm⁻¹ is damped by Grimme's formula. Only one conformer counts, so entropies and free energies of floppy molecules are rough. All the methods share these terms, and the spin–orbit shift.", "charges_and_bond_orders": "Intrinsic charges and spin populations come from the DFT code's own form of intrinsic atomic orbitals, and bond orders are Wiberg–Mayer indices in similar orbitals.", "spin_orbit_coupling": "Only degenerate radicals' first-order lowering is counted, from their PBE0 orbitals, or for a free atom from the DFT code's built-in PBE atom."}, "check_against_measurements": "This kind of step is unchecked, as the check had no such case. On 16 measured enthalpies of reductive elimination (of H2, CH4, SiH4 or a halogen, mostly from groups 13 and 14), ωB97M-V is off by a mean of 11 kJ/mol (3.7%), and passes the marks that were set beforehand.", "check_of_the_search": "Of 139 random reactions that were searched again, with 2.5 times the effort and other random starts, 0 of 263 species and 2 of 32 saddles came out over 4 kJ/mol lower. The largest fall in a barrier was 41 kJ/mol (13%). The reaction enthalpies moved by a mean of 0.1 kJ/mol (0.04%). That leaves out 1 whose repeat hadn't ended.", "products_less_reactants": {"enthalpy_at_298_K_kJ_per_mol": {"ωB97M-V": 109.8, "PBE0-D3(BJ)": 116.2, "r²SCAN-D4": 108.9, "ωB97M(2)": 111.0, "CCSD(T)": 108.6}, "agreement": "The 5 values agree on its sign. They span 8 kJ/mol, or 7% of ωB97M-V's.", "its_parts_kJ_per_mol": {"ωB97M-V electronic energy": 123.2, "spin–orbit shift": 0.0, "PBE0-D3(BJ) zero-point energy": -15.7, "heating to 298 K": 2.4}, "PBE0-D3(BJ)_entropy_at_298_K_J_per_mol_K": 171, "ωB97M-V_Gibbs_energy_at_1_bar_kJ_per_mol": {"298 K": 59, "500 K": 23, "700 K": -12}, "D3(BJ)_dispersion's_part_of_PBE0's_value_kJ_per_mol": 16.5}, "barrier": {"path": "One step, in the reactant's spin, in which a hydrogen moves from the ligand's β carbon to the centre, through a four-membered ring. No other mechanism was searched, and one may be faster.", "search": "It's the lowest found in 16 tries with the learned potential OrbMol-v2, refined in PBE0-D3(BJ). Only the potential's own saddle, which lies close by, was followed downhill to both sides.", "check_against_measurements": "A check on 9 measured activation energies (of β-hydride elimination from alkyls of B, Al and Ga, and of the decay of SiH4, Si2H6 and GeH4) missed its marks, as only 5 gave a saddle in PBE0. With ωB97M-V added for such saddles, 9 of the same cases give one, and ωB97M-V is off by a mean of 10 kJ/mol (6.3%), and most on Si2H6, whose saddle lies under its products. Its changes between like molecules are 83% off, and too few are clear for a verdict.", "from_the_separate_reactants_to_the_saddle_without_tunnelling": {"enthalpy_at_298_K_kJ_per_mol": {"ωB97M-V": 135.6, "PBE0-D3(BJ)": 125.7, "r²SCAN-D4": 123.8, "ωB97M(2)": 137.5, "CCSD(T)": 137.4}, "agreement": "The 5 values agree on its sign. They span 14 kJ/mol, or 10% of ωB97M-V's.", "its_parts_kJ_per_mol": {"ωB97M-V electronic energy": 140.8, "spin–orbit shift": 0.0, "PBE0-D3(BJ) zero-point energy": -1.8, "heating to 298 K": -3.4}, "PBE0-D3(BJ)_entropy_at_298_K_J_per_mol_K": -31, "ωB97M-V_Gibbs_energy_at_1_bar_kJ_per_mol": {"298 K": 145, "500 K": 151, "700 K": 156}, "D3(BJ)_dispersion's_part_of_PBE0's_value_kJ_per_mol": -1.1}, "saddle_in_PBE0-D3(BJ)": {"imaginary_wavenumber_cm⁻¹": 396, "breaking": [{"bond": "C–H", "length_Å": 1.747, "order": 0.15}, {"bond": "B–C", "length_Å": 1.867, "order": 0.51}], "forming": [{"bond": "B–H", "length_Å": 1.241, "order": 0.7}], "moving_hydrogen's_intrinsic_charge_e": 0.11, "centre's_intrinsic_charge_e": 0.0, "atoms_Å": "B 0.000 0.000 0.000; C -0.746 1.372 -0.364; H -0.574 2.183 0.348; H -1.829 1.253 -0.466; H -0.378 1.724 -1.332; C -0.007 -1.193 -1.072; H 0.641 -2.034 -0.817; H 0.350 -0.803 -2.030; H -1.008 -1.596 -1.253; C 0.618 -0.296 1.714; C -0.718 -0.648 1.596; C -1.122 -2.091 1.487; C -1.796 0.250 2.134; H 1.388 -1.056 1.698; H 1.192 0.295 0.174; H 0.898 0.646 2.169; H -0.299 -2.730 1.173; H -1.474 -2.440 2.463; H -1.942 -2.226 0.779; H -1.452 1.272 2.280; H -2.663 0.277 1.471; H -2.137 -0.138 3.099"}}, "rates": {"method": "Transition-state theory for this one path, with no tunnelling or recrossing. It's capped where the step or its reverse would outrun the collisions of hard spheres 5 Å across. It's the forward rate alone, in the high-pressure limit, so a small molecule at a reactor's pressure can be far slower, and a surface far faster. The rates aren't checked against measurements, and an error of 10 kJ/mol changes one 8-fold at 300 °C. The methods share their entropies, whose error can be tenfold too, and isn't in the spread.", "200 °C": {"log10_of_the_rate_per_s": {"ωB97M-V": -3.5, "PBE0-D3(BJ)": -2.4, "r²SCAN-D4": -2.2, "ωB97M(2)": -3.7, "CCSD(T)": -3.7}, "spread_across_methods_in_powers_of_ten": 1.5, "in_ωB97M-V": {"set_by": "the saddle", "ΔH_kJ_per_mol": 134, "log10_of_the_prefactor_of_exp(−ΔH/RT)_per_s": 11.2}}, "300 °C": {"log10_of_the_rate_per_s": {"ωB97M-V": -0.8, "PBE0-D3(BJ)": 0.1, "r²SCAN-D4": 0.2, "ωB97M(2)": -1.0, "CCSD(T)": -1.0}, "spread_across_methods_in_powers_of_ten": 1.2, "in_ωB97M-V": {"set_by": "the saddle", "ΔH_kJ_per_mol": 133, "log10_of_the_prefactor_of_exp(−ΔH/RT)_per_s": 11.3}}, "400 °C": {"log10_of_the_rate_per_s": {"ωB97M-V": 1.1, "PBE0-D3(BJ)": 1.8, "r²SCAN-D4": 2.0, "ωB97M(2)": 0.9, "CCSD(T)": 0.9}, "spread_across_methods_in_powers_of_ten": 1.1, "in_ωB97M-V": {"set_by": "the saddle", "ΔH_kJ_per_mol": 132, "log10_of_the_prefactor_of_exp(−ΔH/RT)_per_s": 11.3}}}, "species": [{"species": "BMe2(tBu)", "name": "(tert-butyl)dimethylborane", "formula": "C6H15B", "spin": "singlet", "starts_relaxed": {"by the learned potential": 24, "by DFT, until clearly higher": 1}, "in_PBE0-D3(BJ)": {"bonds_to_the_centre": [{"ligand": "Me", "count": 2, "distances_Å": {"B–C": 1.569}, "bond_order": 1.03, "relaxed_force_constant_N_per_m": 362, "ligand's_intrinsic_charge_e": -0.13}, {"ligand": "tBu", "count": 1, "distances_Å": {"B–C": 1.59}, "bond_order": 0.94, "relaxed_force_constant_N_per_m": 331, "ligand's_intrinsic_charge_e": -0.12}], "angles_degrees": {"C–B–C": [119, 120]}, "centre's_charge_e": {"intrinsic": 0.38, "Bader": 1.98}, "dipole_moment_D": 0.14, "highest_filled_level_eV": -7.66, "orbital_gap_eV": 7.38, "zero_point_energy_kJ_per_mol": 520.4, "entropy_at_298_K_J_per_mol_K": 407, "strongest_harmonic_infrared_bands_[cm⁻¹,km/mol]": [[1114, 71], [1325, 180], [3025, 104], [3093, 72], [3115, 76]], "atoms_Å": "B 0.000 0.000 0.000; C -1.004 1.091 -0.514; H -0.948 2.004 0.088; H -2.030 0.727 -0.374; H -0.886 1.355 -1.565; C 1.001 -0.654 -1.014; H 1.452 -1.596 -0.701; H 1.826 0.063 -1.138; H 0.570 -0.774 -2.011; C 1.385 -0.678 2.078; C -0.023 -0.465 1.520; C -0.752 -1.820 1.492; C -0.785 0.479 2.446; H 1.335 -1.073 3.099; H 1.962 -1.386 1.480; H 1.946 0.259 2.118; H -0.229 -2.552 0.873; H -0.817 -2.227 2.507; H -1.774 -1.725 1.113; H -0.306 1.461 2.502; H -1.814 0.632 2.116; H -0.822 0.076 3.464"}}, {"species": "BHMe2", "name": "dimethylborane", "formula": "C2H7B", "spin": "singlet", "starts_relaxed": {"by the learned potential": 16, "by DFT, until clearly higher": 1}, "in_PBE0-D3(BJ)": {"bonds_to_the_centre": [{"ligand": "H", "count": 1, "distances_Å": {"B–H": 1.204}, "bond_order": 0.96, "relaxed_force_constant_N_per_m": 354, "ligand's_intrinsic_charge_e": 0.0}, {"ligand": "Me", "count": 2, "distances_Å": {"B–C": 1.557}, "bond_order": 1.06, "relaxed_force_constant_N_per_m": 380, "ligand's_intrinsic_charge_e": -0.13}], "angles_degrees": {"C–B–C": [123], "C–B–H": [118]}, "centre's_charge_e": {"intrinsic": 0.25, "Bader": 1.98}, "dipole_moment_D": 0.44, "highest_filled_level_eV": -8.64, "orbital_gap_eV": 8.03, "zero_point_energy_kJ_per_mol": 221.5, "entropy_at_298_K_J_per_mol_K": 289, "strongest_harmonic_infrared_bands_[cm⁻¹,km/mol]": [[982, 35], [1219, 42], [1331, 179], [2558, 161], [3132, 37]], "atoms_Å": "B 0.000 0.000 0.000; H 0.677 -0.490 -0.867; C 0.039 -0.641 1.418; H 0.971 -0.278 1.878; H 0.131 -1.729 1.409; H -0.776 -0.343 2.082; C -0.872 1.241 -0.353; H -1.757 0.836 -0.868; H -1.240 1.805 0.506; H -0.407 1.918 -1.073"}}, {"species": "Me2C=CH2", "name": "isobutene", "formula": "C4H8", "smiles": "C=C(C)C", "spin": "singlet"}], "run_times": ["search over shapes, conformers and spins, with the learned potential OrbMol-v2, 3 runs (10 to 22 atoms): 18 to 55 s each on 4 vCPUs (AMD EPYC, Intel Xeon).", "PBE0-D3(BJ) relaxations and vibrations, in the DFT code (22 atoms): 88 s on 8 vCPUs (AMD EPYC).", "single points in four functionals, with PBE0's charges and bond orders, in the DFT code, 2 runs (22 atoms): 86 to 109 s each on 8 vCPUs (AMD EPYC).", "PBE0-D3(BJ) relaxations and vibrations, in the DFT code, 2 runs (10 to 12 atoms): 12 to 16 s each on 4 vCPUs (AMD EPYC).", "single points in four functionals, with PBE0's charges and bond orders, in the DFT code, 2 runs (10 to 12 atoms): 27 to 53 s each on 4 vCPUs (AMD EPYC).", "CCSD(T) in a triple-zeta basis, and MP2 in a quadruple-zeta one, in the DFT code, 2 runs (22 atoms): 305 to 325 s each on 16 vCPUs (AMD EPYC).", "CCSD(T) in a triple-zeta basis, and MP2 in a quadruple-zeta one, in the DFT code, 2 runs (10 to 12 atoms): 8 to 16 s each on 8 vCPUs (AMD EPYC).", "search for the saddle point, with the learned potential OrbMol-v2 (22 atoms): 195 s on 4 vCPUs (AMD EPYC).", "PBE0-D3(BJ) saddle search and vibrations, in the DFT code (22 atoms): 95 s on 8 vCPUs (AMD EPYC)."]}